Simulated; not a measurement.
{"formula": "CaGeF", "space_group": "R-3m", "property": "Bader charges", "method": {"name": "r²SCAN, with Bader's analysis of the density", "program": "our DFT code", "known_error": "In our tests on over 100 crystals, our DFT code's and VASP's mean charges of an element differed by 0.01 e in the median, and by about 0.3 e at most, in perchlorates, where our DFT code's match a calculation with all the electrons."}, "notes": ["A Bader charge is not an oxidation state: in a salt it's usually smaller, and in an alloy it also counts how the atoms share the space.", "Our own script averages the atoms' charges, and gives any maximum of the density on a bond between two like atoms of a non-metal or metalloid to those atoms.", "The remaining notes are on the crystal's structure and ground state.", "The gap in r²SCAN is typically 20 to 30% too narrow, by our tests."], "structure": {"cell": {"a": 3.923, "c": 24.754}, "sites": [["Ca", "6c", 0, 0, 0.1038], ["Ge", "6c", 0, 0, 0.3546], ["F", "6c", 0, 0, 0.1978]], "relaxed_in": "r²SCAN", "starting_structure": "a calculated one from the Alexandria database"}, "values": {"mean_charges_e": {"Ca": 1.56, "Ge": -0.67, "F": -0.88}, "mean_basin_volumes_Å3": {"Ca": 13.1, "Ge": 26.5, "F": 15.4}}, "ground_state": {"method": "r²SCAN", "program": "our DFT code", "energy_above_hull_meV_per_atom": 55, "magnetic_order": "none"}, "run_times": {"this_property": ["Our DFT code, r²SCAN single point with Bader charges (6 atoms, 432 k-points): 8 s on 4 vCPUs (AMD EPYC)."]}}